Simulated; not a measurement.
{"title": "Cl* + H* → HCl(g), at the two atoms of one dimer (Si–Cl and Si–H) on otherwise H-covered Si(001)-2×1, with one Sn atom just under the site", "sort": "recombinative desorption", "process": "epitaxy on Si from the vapour, or its doping, pretreatment or contamination", "equation": "Cl* + H* → HCl(g)", "surface": "H-covered Si(001)-2×1, with one Sn atom just under the site: rows of dimers, eight to a cell. Each dangling bond bears H, except at the reacting site. The site is the two atoms of one dimer (Si and Si), of which the first bears Cl and the second H. In the equation, * marks a group on the surface.", "series": [{"series": "recombinative desorption, as a guest atom changes (reaction: Cl* + H* → HCl(g); crystal: Si; face: (001)-2×1; cover of the other sites: H; at the two atoms of one dimer (Si–Cl and Si–H))", "what_changes": "a guest atom", "here": "with one Sn atom just under the site"}, {"series": "recombinative desorption, as the reaction changes (crystal: Si; face: (001)-2×1; cover of the other sites: H; site: the two atoms of one dimer; a guest atom: with one Sn atom just under the site)", "what_changes": "the reaction", "here": "Cl* + H* → HCl(g), at the two atoms of one dimer (Si–Cl and Si–H)"}, {"series": "recombinative desorption, as the cover of the other sites changes (reaction: Cl* + H* → HCl(g); crystal: Si; face: (001)-2×1; a guest atom: with one Sn atom just under the site; at the two atoms of one dimer (Si–Cl and Si–H))", "what_changes": "the cover of the other sites", "here": "H"}, {"series": "recombinative desorption, as the site changes (reaction: Cl* + H* → HCl(g); crystal: Si; face: (001)-2×1; cover of the other sites: H; a guest atom: with one Sn atom just under the site)", "what_changes": "the site", "here": "at the two atoms of one dimer (Si–Cl and Si–H)"}], "method": {"slab": "The slab has 7 atomic layers, and was built at the bulk's r²SCAN+rVV10 lattice constants. Its lowest two layers are held, as is the underside's ending of H. The top's reconstruction and cover were chosen, and weren't tested against others. For this record DFT relaxed all but the 64 held atoms of the slab's 160 (SnSi₁₁₁H₄₇Cl), in a periodic cell of 15.37 by 15.37 Å at 90° (2.36 nm²) that is 25 Å high.", "dft": "Plane-wave PAW DFT in our DFT code, with a cutoff of 510 eV (around which the plane waves fade out), the single k-point (0.25, 0.25), Gaussian smearing of 0.02 eV and a dipole correction. Each gas is one molecule in a box, at the same cutoff. Structures were converged on r²SCAN+rVV10's own forces, to 0.03 eV/Å unless a doubt says otherwise, by our optimiser, in which a learned potential only chooses the next point. Each energy is then a single point with a search for lower electronic states, magnetic ones included. The values in HSE06-D3(BJ), rev-vdW-DF2 and RPBE are such single points on r²SCAN+rVV10's structures, and not those methods' own minima or saddles. RPBE has no dispersion term, so can put a state that dispersion binds, as it does a large adsorbed molecule, far too high.", "search": "Paths were searched with the potential PET-MAD (PET-MAD-S 1.6, learned from r²SCAN without spin), with D3(BJ) added. From 3 choices of reacting atoms it relaxed 95 poses with the bonds half made, tried to climb from 3 of them to saddles, and drove the bonds from 10 other starts, and found 9 paths, repeats included. 2 of the lowest paths were then tried in DFT. The record gives one that runs downhill from the gas if there is one, and otherwise the lowest, preferring those without side reactions. A lower path, or another reaction altogether, may exist.", "zero_point_terms": "They are harmonic, from the vibrations of 8 atoms at and around the reacting bonds, with all the others held. Each is for r²SCAN+rVV10's own states, and needn't suit a method whose value is between others."}, "known_errors": ["This sort of step missed our check against measurements. Against 6 measured barriers to the desorption of H₂ from Si, Ge and diamond, and of HCl and HBr from Ge, with zero-point terms added and the lowest of our mechanisms for each, r²SCAN+rVV10 was off by 0.33 eV on average (15% of their mean size), and too high in 4. On the same structures the error was 0.34 eV (15%) in HSE06-D3(BJ), 0.43 eV (19%) in rev-vdW-DF2, 0.49 eV (21%) in RPBE. Of 8 differences over 0.3 eV between those cases, r²SCAN+rVV10 had the right sign in 8, and was off by 0.63 eV (39%) on average. Most of the references rest on desorption peaks with an assumed prefactor, and are uncertain by about 15%. The largest misses, on diamond, are each for one mechanism. ", "In 94 random steps of this kind, a second search with two to four times the tries found a path more than 0.1 eV lower, or one with no barrier, in 6, where barriers averaged 1.0 eV. Six slower ones hadn't ended, and neither search can find a mechanism that wasn't among its routes.", "On our structures, mostly of non-metals, VASP's single points repeated 133 of r²SCAN+rVV10's barriers to 0.008 eV on average (1% of their mean size), and 159 reaction energies to 0.012 eV (1%). A finer k-mesh moved such values by under 0.01 eV on average (under 1%), and by 0.17 eV at most.", "Energies are electronic ones, extrapolated to no smearing, with no zero-point, thermal or entropy terms and no spin–orbit coupling. They hold for this slab and coverage, and the slab's size wasn't varied for this case."], "reacting_bonds": {"site_and_mechanism": "the two groups join and leave", "bonds_to_form": ["Cl160–H159"], "bonds_to_break": ["Si12–H159"], "pairs_that_the_search_drew_together": ["Si11–H159"], "bonds_free_to_break_or_stay": ["Si11–Cl160"]}, "outcome": "No saddle was found. The atoms were dragged into the product's bonding, and fell out of it when they were let go. So as far as it was followed, the step needs only the rise to the products apart. The rest of the way to the gas wasn't calculated.", "values": [{"quantity": "rise with no saddle", "definition": "The energy of the products apart less that of the surface before the step. r²SCAN+rVV10 found no saddle on the way. The other methods didn't test for one.", "eV": {"r²SCAN+rVV10": 2.97, "HSE06-D3(BJ)": 2.93, "rev-vdW-DF2": 2.71, "RPBE": 2.39}, "agreement": "The slab's 3 methods with dispersion span 0.26 eV, or 9% of r²SCAN+rVV10's value.", "zero_point_term_to_add_eV": {"r²SCAN+rVV10": -0.08}}, {"quantity": "reaction energy", "definition": "The energy of the products apart less that of the surface before the step. It's negative where the step releases energy. The surface after is the lowest of 3 relaxed forms.", "eV": {"r²SCAN+rVV10": 2.97, "HSE06-D3(BJ)": 2.93, "rev-vdW-DF2": 2.71, "RPBE": 2.39}, "agreement": "The slab's 3 methods with dispersion agree on the sign, and span 0.26 eV, or 9% of r²SCAN+rVV10's value. RPBE, without dispersion, has the same sign as r²SCAN+rVV10.", "zero_point_term_to_add_eV": {"r²SCAN+rVV10": -0.08}}], "notes": ["HSE06-D3(BJ)'s values are less sure, since the program warned of the surface after the step (dispersion reference change)."], "states": {"about": "All of these are r²SCAN+rVV10's, unless a key names another method. An atom's number is its place in the cell, and a bonded neighbour is any atom within about 1.3 times the sum of the covalent radii, which at a saddle can be a mere contact. Energies count from the surface before the step, with any arriving gas far away. Stiff vibrations are the harmonic ones above 1300 cm⁻¹, of the atoms around the reacting bonds alone. Bader's charges are left out where their basins were doubtful, and on a slab with covalent bonds between like atoms, where their signs can mislead. Löwdin's are on another scale, and are too positive by the electrons that their orbitals miss, as their mean shows. A slab's gap and edges are those of the whole thin slab at its k-points, surface states and underside included, so they aren't the material's own. Those points omit Γ, so they can overstate even the slab's gap, and serve only to compare states. Where a molecule has no bound empty level, its LUMO is a state of its box. The dipole is the whole cell's, and is positive where its positive end is on top.", "in_order": [{"state": "the surface before the step", "is": "a minimum", "energy_eV": 0.0, "lengths_Å": {"Cl160–H159": 3.69, "Si12–H159": 1.49, "Si11–H159": 3.23, "Si11–Cl160": 2.08}, "stiff_vibrations_per_cm": [2162], "bonded_neighbours_Å": {"Si11": "Cl160 2.08, Si27 2.34, Si12 2.40, Sn23 2.55", "Si12": "H159 1.49, Si28 2.35, Si24 2.37, Si11 2.40", "H159": "Si12 1.49", "Cl160": "Si11 2.08"}, "loewdin_charges_e": {"Si11": 0.33, "Si12": 0.14, "H159": -0.04, "Cl160": -0.24, "mean of all atoms": 0.04}, "gap_eV": {"r²SCAN+rVV10": 1.98, "HSE06-D3(BJ)": 2.43}, "band_edges_from_the_vacuum_eV": {"r²SCAN+rVV10": {"highest_filled": -5.46, "lowest_empty": -3.48}, "HSE06-D3(BJ)": {"highest_filled": -5.71, "lowest_empty": -3.28}}, "dipole_e_Å": 0.07}, {"state": "the path's start", "is": "a minimum", "energy_eV": 0.0, "lengths_Å": {"Cl160–H159": 3.69, "Si12–H159": 1.49, "Si11–H159": 3.23, "Si11–Cl160": 2.08}}, {"state": "the path's end", "is": "no minimum, but the point to which the atoms were dragged", "energy_eV": 2.44, "lengths_Å": {"Cl160–H159": 1.63, "Si12–H159": 2.04, "Si11–H159": 2.16, "Si11–Cl160": 2.21}}, {"state": "the surface after the step", "is": "a minimum", "bonded_neighbours_Å": {"Si11": "Si12 2.31, Si27 2.39, Sn23 2.59", "Si12": "Si11 2.31, Si28 2.32, Si24 2.35"}, "loewdin_charges_e": {"Si11": -0.17, "Si12": 0.23, "mean of all atoms": 0.04}, "gap_eV": {"r²SCAN+rVV10": 1.2, "HSE06-D3(BJ)": 1.59}, "band_edges_from_the_vacuum_eV": {"r²SCAN+rVV10": {"highest_filled": -5.19, "lowest_empty": -3.99}, "HSE06-D3(BJ)": {"highest_filled": -5.38, "lowest_empty": -3.78}}, "dipole_e_Å": 0.14}, {"state": "the leaving gas", "is": "a molecule of HCl", "lengths_Å": {"Cl160–H159": 1.28}, "stiff_vibrations_per_cm": [2970], "bonded_neighbours_Å": {"H159": "Cl160 1.28", "Cl160": "H159 1.28"}, "loewdin_charges_e": {"H159": 0.28, "Cl160": -0.19, "mean of all atoms": 0.05}, "homo_lumo_gap_eV": {"r²SCAN+rVV10": 7.77, "HSE06-D3(BJ)": 8.29}}]}, "structures": {"about": "Positions in Å of the reacting groups and the atoms that hold them, with the vacuum along +z. The slab is periodic in its plane, so two bonded atoms may be printed a cell apart. The minima and saddles are r²SCAN+rVV10's.", "the path's start": "Si11 8.50 7.88 15.14; Si12 10.90 7.72 15.02; Sn23 7.69 5.75 13.97; Si24 11.43 5.76 13.80; Si27 7.82 9.66 13.78; Si28 11.46 9.63 13.76; H159 11.47 7.73 16.40; Cl160 7.87 8.09 17.11", "the surface after the step": "Si11 8.35 7.90 15.43; Si12 10.49 7.72 14.58; Sn23 7.71 5.83 14.01; Si24 11.43 5.72 13.80; Si27 7.83 9.59 13.84; Si28 11.45 9.67 13.75"}, "run_times": ["relaxations with the learned potential PET-MAD and D3(BJ) (160 atoms): 45 s on 8 vCPUs (AMD EPYC).", "search for the step's paths with the learned potential PET-MAD and D3(BJ) (160 atoms): 3,805 s on 16 vCPUs (AMD EPYC).", "r²SCAN+rVV10 relaxation in our DFT code, with the learned potential PET-MAD choosing the steps, 4 runs (158 to 160 atoms): 90 to 138 s each on 16 vCPUs (AMD EPYC, Intel Xeon).", "r²SCAN+rVV10 single point in our DFT code, with a search for lower electronic states, 7 runs (158 to 160 atoms): 184 to 365 s each on 16 vCPUs (AMD EPYC, Intel Xeon).", "r²SCAN+rVV10 search for saddles and their ends in our DFT code, with the learned potential PET-MAD choosing the steps (160 atoms): 7,698 s on 16 vCPUs (AMD EPYC).", "r²SCAN+rVV10 relaxation of a molecule in our DFT code, with the learned potential PET-MAD choosing the steps (2 atoms): 17 s on 8 vCPUs (AMD EPYC).", "r²SCAN+rVV10 single point of a molecule in our DFT code, with a search for lower electronic states (2 atoms): 18 s on 8 vCPUs (AMD EPYC).", "rev-vdW-DF2 single point of a molecule in our DFT code, with a search for lower electronic states (2 atoms): 14 s on 8 vCPUs (AMD EPYC).", "RPBE single point of a molecule in our DFT code, with a search for lower electronic states (2 atoms): 10 s on 8 vCPUs (Intel Xeon).", "HSE06-D3(BJ) single point of a molecule in our DFT code, with a search for lower electronic states (2 atoms): 15 s on 8 vCPUs (AMD EPYC).", "rev-vdW-DF2 single point in our DFT code, with a search for lower electronic states, 2 runs (158 to 160 atoms): 86 to 125 s each on 16 vCPUs (AMD EPYC).", "RPBE single point in our DFT code, with a search for lower electronic states, 2 runs (158 to 160 atoms): 68 to 82 s each on 16 vCPUs (AMD EPYC).", "HSE06-D3(BJ) single point in our DFT code, with a search for lower electronic states, 2 runs (158 to 160 atoms): 21 to 26 s each on one H200.", "r²SCAN+rVV10 force constants by finite differences in our DFT code, 2 runs (158 to 160 atoms): 528 to 729 s each on 16 vCPUs (AMD EPYC).", "r²SCAN+rVV10 force constants by finite differences in our DFT code (2 atoms): 30 s on 8 vCPUs (AMD EPYC)."]}